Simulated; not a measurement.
{"formula": "TlCeHgSe3", "space_group": "Cmcm", "property": "relaxed structure and formation energy", "method": {"name": "r²SCAN+rVV10", "program": "our DFT code", "known_error": "On compounds with a large volume per atom in our tests, it missed measured formation enthalpies by 0.06 eV per atom and volumes by 1.7% on average. Its competing phases and elements may have used any of our builds. Put on one zero, their energies agreed within 0.13 meV per atom in nine of ten, but about one magnetic run in fifty ended in another state."}, "notes": ["A learned potential took the relaxation's first steps, and DFT finished it. No distortion of lower symmetry was looked for, except any that an order of spins or orbitals brings, so the crystal may be unstable against one.", "The values with spin–orbit coupling rest on a further run, with no atom moved and the spins started along c. All the others leave it out. In our tests on six compounds, our DFT code and VASP differed by 0.01 eV per atom on average in the coupling's effect on the formation energy.", "The hull is built from a list of measured and predicted phases of these elements, in the same method. Most of those were relaxed by a learned potential and then loosely by DFT, which in a few left the potential's cell as it was.", "Without spin–orbit coupling, which lowers free atoms of Tl, Pb, Bi and Po, the cohesive energy is too high.", "A label such as Se1 counts that element's sites, in the structure's order.", "Our list of phases has no other structure of this formula, so none was compared.", "r²SCAN leaves the 4f electron of trivalent Ce at the Fermi level, which can make an insulator a metal. A partly filled 4f shell has several states in r²SCAN, and a calculation can end in one that is up to 0.1 eV per atom above the lowest.", "Beside the open 4f shell of trivalent Ce, Eu or Yb, the gap in r²SCAN+rVV10 usually opens at the 4f levels, and was 4 to 8 times too narrow in our tests on five oxides.", "r²SCAN+rVV10 can choose the wrong magnetic order, or give one to a crystal that really has none.", "The moment on Ce is the spin alone, without the orbital moment, which opposes the spin and is usually larger."], "caution": "Some of these results are doubtful; see the notes after them.", "values": {"formation_energy_eV_per_atom": -1.118, "energy_above_hull_meV_per_atom": 18, "cohesive_energy_eV_per_atom": 3.71, "band_gap_eV": 0.61, "gap_is_direct": false, "least_direct_gap_eV": 0.68, "density_g_per_cm3": 7.48, "volume_Å3_per_atom": 28.92, "magnetic_order": "antiferromagnetic", "kind_of_order_is_decided_in_this_method": false, "net_moment_μB_per_formula_unit": 0.0, "formation_energy_with_spin_orbit_eV_per_atom": -1.099, "band_gap_with_spin_orbit_eV": 0.52, "dimensions_of_bonding": 3, "is_polar": false, "nearest_neighbours_Å": {"Hg–Se": 2.61, "Ce–Se": 2.99, "Tl–Se": 3.27}, "neighbours": {"Tl": "8 Se (2 at 3.27, 4 at 3.49 and 2 at 3.75 Å) and 2 Hg at 3.67 Å", "Ce": "6 Se (4 at 2.99 and 2 at 3.02 Å) [CeSe₆ octahedron]", "Hg": "4 Se (2 at 2.61 and 2 at 2.75 Å), 4 Ce at 3.61 Å and 2 Tl at 3.67 Å [HgSe₄ tetrahedron, angles 104 to 117°]", "Se1": "2 Hg at 2.75 Å, 2 Ce at 3.02 Å and 2 Tl at 3.27 Å", "Se2": "1 Hg at 2.61 Å, 2 Ce at 2.99 Å and 3 Tl (2 at 3.49 and 1 at 3.75 Å)"}, "lowest_mixture_of_other_formulas": [{"formula": "TlCeSe2", "space_group": "R-3m", "share_of_atoms": 0.667, "formation_energy_eV_per_atom": -1.577, "structure_is_by_analogy": true}, {"formula": "HgSe", "space_group": "P3_221", "share_of_atoms": 0.333, "formation_energy_eV_per_atom": -0.254, "structure_is_from": "the Materials Project"}], "energy_above_that_mixture_meV_per_atom": 18}, "structure": {"cell": {"a": 4.34, "b": 14.189, "c": 11.272}, "sites": [["Tl", "4c", 0, 0.2515, 0.25], ["Ce", "4a", 0, 0, 0], ["Hg", "4c", 0, 0.5431, 0.25], ["Se", "4c", 0, 0.9235, 0.25], ["Se", "8f", 0, 0.3607, 0.5527]], "relaxed_in": "r²SCAN+rVV10", "before_relaxation": {"source": "a calculated one from the Open Quantum Materials Database", "space_group": "Cmcm", "cell": {"a": 4.362, "b": 14.536, "c": 11.415}, "sites": [["Tl", "4c", 0, 0.2498, 0.25], ["Ce", "4a", 0, 0, 0], ["Hg", "4c", 0, 0.5417, 0.25], ["Se", "4c", 0, 0.9221, 0.25], ["Se", "8f", 0, 0.3608, 0.5544]]}}, "notes_on_the_results": {"notes": ["The lowest orders that were compared lie within 1 meV per magnetic atom of each other, so in this method the crystal would order only below about 10 K, if at all, unless other pairs of spins couple more strongly.", "Through its 8 Se, Tl shares faces with 2 Tl, edges with 4 Tl, 6 Ce and 3 Hg, and corners with 4 Ce and 4 Hg. Through its 6 Se, Ce shares edges with 6 Tl, 2 Ce and 4 Hg, and corners with 4 Tl and 2 Ce (Ce–Se–Ce 138°). Through its 4 Se, Hg shares edges with 3 Tl and 4 Ce, and corners with 4 Tl and 2 Hg (Hg–Se–Hg 104°).", "The formation energy is relative to hcp Tl, fcc Ce, solid Hg and trigonal Se.", "The HgSe in the mixture lies 24 meV per atom below its usual form, which is in space group F-43m (COD 9000047).", "The magnetic order is undecided, since the lowest states are too close to rank with confidence.", "The band gap is indirect, from the zone-boundary point k = (0.5, 0.5, 0) to a point near k = (0, 0.54, 0). The least direct gap lies at a point near k = (0, 0.56, 0). Here k is in the reciprocal axes of the conventional cell.", "Spin–orbit coupling changes the gap by at most a third, and on average narrows the direct gaps by under a third of the least one, so the bands are taken not to be inverted by it."]}, "run_times": {"relaxation_and_ground_state": ["The learned potential PET-MAD, first guess at the structure, which DFT may not use (12 atoms): 16 s on 4 vCPUs (AMD EPYC).", "Our DFT code, r²SCAN+rVV10 single point, 3 runs (12 atoms, spin-polarised): from 88 s (48 k-points, light settings) to 2.1 min (24 k-points) on 4 vCPUs (Intel Xeon), summing to 5.5 min.", "Our DFT code, r²SCAN+rVV10 single point, 6 runs (spin-polarised): from 20 s (12 atoms, 48 k-points, light settings) to 1.8 min (12 atoms, 160 k-points) on 16 vCPUs, summing to 4.7 min.", "Our DFT code, r²SCAN+rVV10 relaxation, 3 runs (12 atoms, spin-polarised): from 2.2 min (108 k-points, 2 steps) to 6.7 min (81 k-points, 11 steps) on 16 vCPUs (Intel Xeon), summing to 11 min.", "Our DFT code, r²SCAN+rVV10 single point (12 atoms, 48 k-points, light settings): 20 s on 4 vCPUs (Intel Xeon).", "Our DFT code, r²SCAN+rVV10 single point, 3 runs (24 atoms, 24 k-points, spin-polarised, light settings): 20 to 28 s each on 16 vCPUs, summing to 69 s.", "Our DFT code, r²SCAN+rVV10 single point with band energies, 3 runs (12 atoms, spin-polarised): from 34 s (108 k-points, bands at 39 k-points) to 2.3 min (108 k-points, bands at 114 k-points) on 16 vCPUs, summing to 3.9 min.", "Our DFT code, r²SCAN+rVV10+SOC single point with band energies, 2 runs (12 atoms, 48 k-points): 8.5 min (bands at 12 k-points) and 21 min (with a search for the band edges over many further k-points) on 16 vCPUs (Intel Xeon).", "Together these used 14 vCPU-hours."]}}